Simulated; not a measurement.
{"formula": "Rb3Ho2ErO6", "space_group": "C2/m", "property": "refractive index and optical absorption", "method": {"name": "r²SCAN by independent particles, moved to HSE06's gap, without excitons, local fields, phonons or spin–orbit coupling", "program": "our DFT code", "known_error": "We have no test with 4f electrons held in the core, and in our tests on 54 other crystals with direct gaps over 1.2 eV, it missed the refractive index measured below the gap by 3% on average."}, "notes": ["The 4f electrons of Ho and Er are held in the core, so every transition from or to them is missing, and the real crystal can absorb light below these onsets.", "Coordinates of k are in the reciprocal axes of the conventional cell.", "The remaining notes are on the crystal's structure and ground state.", "Ho and Er are calculated as trivalent, with their 4f electrons held in the core, so those moments and levels are left out. Their PAW files are pslibrary's, regenerated with an added f projector that was set by agreement with VASP.", "The gap in r²SCAN is usually too narrow, but the 4f levels that are left out, above all Pr's and Tb's, can really lie inside a wide gap, and make the real one narrower still."], "structure": {"cell": {"a": 5.974, "b": 10.347, "c": 6.796, "beta": 107.04}, "sites": [["Rb", "2a", 0, 0, 0], ["Rb", "4g", 0, 0.3334, 0], ["Ho", "4h", 0, 0.1667, 0.5], ["Er", "2d", 0, 0.5, 0.5], ["O", "4i", 0.2262, 0, 0.6747], ["O", "8j", 0.2242, 0.334, 0.6746]], "relaxed_in": "r²SCAN", "starting_structure": "a calculated one from the Alexandria database"}, "values": {"refractive_index_at_long_wavelengths": 1.83, "electronic_permittivity": 3.33, "refractive_index_at_589_nm": 1.85, "refractive_index_at_589_nm_by_polarisation": {"perpendicular to the ab plane": 1.81, "along a": 1.87, "along b": 1.87}, "birefringence_at_long_wavelengths": 0.059, "birefringence_at_589_nm": 0.063, "abbe_number": 43, "onset_of_direct_absorption_at_1_per_μm_eV": 5.3, "onset_above_band_gap_eV": 0.19, "onset_of_direct_absorption_at_10_per_μm_eV": 5.6, "direct_absorption_at_589_nm_per_μm": 0, "efficiency_of_an_ideal_solar_cell_0.5_μm_thick_by_direct_absorption_percent": 0.0}, "ground_state": {"method": "r²SCAN", "program": "our DFT code", "energy_above_hull_meV_per_atom": 2, "magnetic_order_without_4f_moments": "none"}, "notes_on_the_results": {"notes": ["Every transition is moved up by 1.00 eV, which makes the least direct gap 5.21 eV, as in HSE06. The band gap in HSE06 is 5.11 eV, and without phonons nothing is absorbed between the two.", "The transition across r²SCAN's least direct gap, at a point near k = (0.5, 0.41, −0.5), is forbidden or nearly so: its Kane energy 2|p|²/m is under 0.01 eV. The first transition at that point whose mean Kane energy is 1 eV or more lies 2.83 eV higher.", "The polarisations' onsets lie close together: their spread, from where one reaches 1 per μm to where all do, is 0.05 eV.", "Up to 12 eV, the mean ε₂, smoothed by 0.1 eV, has peaks of 2.7 at 7.3 eV, 3.0 at 8.1 eV and 4.6 at 9.7 eV.", "The onsets share the error of HSE06's gap. In our tests on crystals other than halides to which it gave 4 to 6 eV, HSE06 missed 14 measured band gaps by 0.4 eV on average, nearly always too narrow, and 28 edges of absorption by as much, either way."]}, "run_times": {"this_property": ["Our DFT code, HSE06 single point with band energies (12 atoms, 30 k-points, bands at 8 k-points): 2.0 min on 16 vCPUs (Intel Xeon).", "Our DFT code, r²SCAN single point with independent-particle optics (12 atoms, 100 k-points, 105 bands, k·p interpolation between the k-points): 2.4 min on 4 vCPUs (Intel Xeon).", "Our DFT code, r²SCAN single point with independent-particle optics (12 atoms, 100 k-points, 1 k-point for the optics, 38 empty bands): 38 s on 4 vCPUs (Intel Xeon).", "Together these used 44 vCPU-minutes."]}}